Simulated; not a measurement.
{"formula": "Ba2Zn4InGa3", "space_group": "P-4m2", "property": "electric field gradients and quadrupole couplings", "method": {"name": "r²SCAN", "program": "dft", "known_error": "In our tests on 74 crystals, 83 quadrupole couplings of various elements lay typically 10% from the measured ones, and within 25% four times in five, though small ones can be far off."}, "notes": ["The gradients are for atoms at rest. Vzz is the tensor's principal value of largest size. A coupling is the size of eQVzz/h, for the isotope's tabulated quadrupole moment Q (Stone, IAEA, INDC(NDS)-0833, 2021). A site's number counts its element's sites in the structure's order.", "Spin–orbit coupling is left out, which can move the gradients at and beside In. In our tests it moved some heavy elements' by next to nothing, and Bi's in Bi₂Se₃ by over half."], "caution": "Some of these results are doubtful; see the notes after them.", "values": {"sites": {"Ba": {"Vzz_1e21_V_per_m2": 3.87, "asymmetry": 0.17, "isotope": "137Ba", "quadrupole_coupling_size_MHz": 22.1, "highest_NQR_line_MHz": 11.1}, "Zn1": {"Vzz_1e21_V_per_m2": -1.62, "asymmetry": 0.0, "isotope": "67Zn", "quadrupole_coupling_size_MHz": 4.79, "highest_NQR_line_MHz": 1.44}, "Zn2": {"Vzz_1e21_V_per_m2": -1.53, "asymmetry": 0.0, "isotope": "67Zn", "quadrupole_coupling_size_MHz": 4.5, "highest_NQR_line_MHz": 1.35}, "Zn3": {"Vzz_1e21_V_per_m2": 0.81, "asymmetry": 0.53, "isotope": "67Zn", "quadrupole_coupling_size_MHz": 2.39, "highest_NQR_line_MHz": 0.682}, "In": {"Vzz_1e21_V_per_m2": -10.3, "asymmetry": 0.0, "isotope": "115In", "quadrupole_coupling_size_MHz": 192, "highest_NQR_line_MHz": 31.9}, "Ga1": {"Vzz_1e21_V_per_m2": -5.09, "asymmetry": 0.0, "Vzz_axis": "along c", "isotope": "69Ga", "quadrupole_coupling_size_MHz": 21.0, "highest_NQR_line_MHz": 10.5}, "Ga2": {"Vzz_1e21_V_per_m2": 1.41, "asymmetry": 0.01, "Vzz_axis": "along c (towards a neighbouring Zn)", "isotope": "69Ga", "quadrupole_coupling_size_MHz": 5.82, "highest_NQR_line_MHz": 2.91}}}, "structure": {"cell": {"a": 4.525, "c": 11.118}, "sites": [["Ba", "2g", 0, 0.5, 0.2413], ["Zn", "1a", 0, 0, 0], ["Zn", "1b", 0.5, 0.5, 0], ["Zn", "2g", 0, 0.5, 0.6402], ["In", "1c", 0.5, 0.5, 0.5], ["Ga", "1d", 0, 0, 0.5], ["Ga", "2g", 0, 0.5, 0.8782]], "relaxed_in": "r²SCAN", "starting_structure": "a calculated one from the Alexandria database"}, "ground_state": {"method": "r²SCAN", "program": "dft", "energy_above_hull_meV_per_atom": 43, "magnetic_order": "none"}, "notes_on_the_results": {"notes": ["By Löwdin's projections, Ga1's p orbital along the axis of Vzz holds 0.95 electrons, and the two across it 0.75 each on average; Ga2's p orbital along the axis of Vzz holds 0.95 electrons, and the two across it 0.96 each on average. These counts move charge from anions to cations, so they compare only between sites with like neighbours, and to about 0.03 electron. In our tests an imbalance of under 0.2 electron followed the gradient poorly.", "At Ba, Zn1, Zn2, Zn3 and In, a coarser mesh of k-points may change the gradient by up to a quarter, or by 0.04 × 10²¹ V/m² where it is small."]}, "run_times": {"this_property": ["r²SCAN single point with electric field gradients (10 atoms, 1,620 k-points): 31 s on 16 vCPUs (AMD EPYC).", "r²SCAN single point with electric field gradients (10 atoms, 784 k-points): 56 s on 4 vCPUs (AMD EPYC).", "r²SCAN single point (10 atoms, 384 k-points): 41 s on 4 vCPUs (AMD EPYC).", "Together these used 15 vCPU-minutes."]}}